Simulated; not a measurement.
{"formula": "Ce6ZnSi2S14", "space_group": "P3", "property": "refractive index and optical absorption", "method": {"name": "r²SCAN by independent particles, moved to HSE06's gap, without excitons, local fields, phonons or spin–orbit coupling", "program": "dft", "known_error": "We have no test on magnets, and in our tests on 54 other crystals with direct gaps over 1.2 eV, it missed the refractive index measured below the gap by 3% on average."}, "notes": ["Spin–orbit coupling, which is left out, splits a partly filled f shell, and may change the gap and this spectrum markedly.", "The onsets share the error of HSE06's gap. We have no test on such magnets, and in our tests on 44 magnetic insulators of 3d metals HSE06 missed the measured gap by 0.7 eV on average.", "Coordinates of k are in the reciprocal axes of the conventional cell.", "The remaining notes are on the crystal's structure and ground state.", "r²SCAN leaves the 4f electron of trivalent Ce at the Fermi level, which can make an insulator a metal. A partly filled 4f shell has several states in r²SCAN, and a calculation can end in one that is up to 0.1 eV per atom above the lowest.", "r²SCAN can choose the wrong magnetic order, or give one to a crystal that really has none."], "caution": "Some of these results are doubtful; see the notes after them.", "structure": {"cell": {"a": 10.241, "c": 5.763}, "sites": [["Ce", "3d", 0.1248, 0.3558, 0], ["Ce", "3d", 0.357, 0.2309, 0.4963], ["Zn", "1a", 0, 0, 0.7531], ["Si", "1b", "1/3", "2/3", 0.4163], ["Si", "1c", "2/3", "1/3", 0.909], ["S", "1b", "1/3", "2/3", 0.7801], ["S", "1c", "2/3", "1/3", 0.2734], ["S", "3d", 0.0857, 0.2426, 0.5271], ["S", "3d", 0.1135, 0.5889, 0.276], ["S", "3d", 0.2438, 0.16, 1.0039], ["S", "3d", 0.5251, 0.1132, 0.7702]], "relaxed_in": "r²SCAN", "starting_structure": "a guess, made by putting other elements into another crystal's structure, and relaxing or resizing it with learned potentials"}, "values": {"refractive_index_at_long_wavelengths": 2.35, "electronic_permittivity": 5.51, "refractive_index_at_589_nm": 2.44, "refractive_index_at_589_nm_by_polarisation": {"across c": 2.43, "along c": 2.44}, "birefringence_at_long_wavelengths": 0.003, "birefringence_at_589_nm": 0.004, "abbe_number": 19, "onset_of_direct_absorption_at_1_per_μm_eV": 2.85, "onset_above_band_gap_eV": 0.11, "onset_of_direct_absorption_at_10_per_μm_eV": 4.39, "direct_absorption_at_589_nm_per_μm": 0, "efficiency_of_an_ideal_solar_cell_0.5_μm_thick_by_direct_absorption_percent": 4.8}, "ground_state": {"method": "r²SCAN", "program": "dft", "energy_above_hull_meV_per_atom": 0, "magnetic_order": "ferromagnetic", "kind_of_order_is_decided_in_this_method": false}, "notes_on_the_results": {"notes": ["Every transition is moved up by 2.02 eV, which makes the least direct gap 2.84 eV, as in HSE06. The band gap in HSE06 is 2.74 eV, and without phonons nothing is absorbed between the two.", "The transition across r²SCAN's least direct gap, at a point near k = (0.67, −0.33, 0.01), is weak: its Kane energy 2|p|²/m is 0.03 eV, as a mean over polarisations (0.02 across c and 0.05 along c). That is summed over the 3 transitions within about 0.03 eV of the lowest. The first transition at that point whose mean Kane energy is 1 eV or more lies 2.28 eV higher.", "The polarisations' onsets lie close together: their spread, from where one reaches 1 per μm to where all do, is 0.07 eV.", "Up to 10 eV, the mean ε₂, smoothed by 0.1 eV, has peaks of 0.54 at 3.0 eV and 10 at 7.9 eV.", "Sunlight (AM1.5G) offers 3.6 mA/cm² above the band gap of 2.74 eV, of which a film 500 nm thick on a mirror, with no reflection at its front, absorbs 2.2 by direct transitions. With only the radiative loss of a perfect absorber with that gap, a film's efficiency would be 4.8%. That is as uncertain as the absorption near the edge.", "The shift exceeds the gap that it corrects, so the strength of the absorption near the edge is uncertain. Where that absorption is strong, the index is uncertain too, even at long wavelengths. In a magnet one shift for all transitions is crude, and those within an ion's own shell, which colour many such crystals, are missing. r²SCAN misplaces the f levels of Ce, so the transitions from or to them are unreliable.", "The remaining notes are on the crystal's structure and ground state.", "The magnetic order is undecided, since the lowest states are too close to rank with confidence.", "The gap depends on the order: in r²SCAN and on the same k-points, another state, with opposed spins and no net moment, has a gap that is 0.05 eV wider.", "Beside the open 4f shell of trivalent Ce, the gap in r²SCAN usually opens at the 4f levels, and one of this size was typically a third of HSE06's in our tests."]}, "run_times": {"this_property": ["HSE06 single point with band energies (23 atoms, 16 k-points, bands at 3 k-points, spin-polarised): 47 min on 16 vCPUs (Intel Xeon).", "r²SCAN single point with independent-particle optics (23 atoms, 112 k-points, 170 empty bands, k·p interpolation between the k-points, spin-polarised): 44 min on 32 vCPUs (Intel Xeon).", "r²SCAN single point with independent-particle optics (23 atoms, 112 k-points, 1 k-point for the optics, 106 empty bands, spin-polarised): 17 min on 16 vCPUs (Intel Xeon).", "Together these used 40 vCPU-hours."]}}